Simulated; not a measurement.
{"formula": "La2Fe17C2", "space_group": "C2/m", "property": "Bader charges", "method": {"name": "r²SCAN, with Bader's analysis of the density", "program": "our DFT code", "known_error": "In our tests on over 100 crystals, our DFT code's and VASP's mean charges of an element differed by 0.01 e in the median, and by about 0.3 e at most, in perchlorates, where our DFT code's match a calculation with all the electrons."}, "notes": ["Sites are numbered by element in the order of the structure's list, and are given only where an element's atoms differ by 0.05 e or more.", "A Bader charge is not an oxidation state: in a salt it's usually smaller, and in an alloy it also counts how the atoms share the space.", "Our own script averages the atoms' charges, and gives any maximum of the density on a bond between two like atoms of a non-metal or metalloid to those atoms.", "Electrons between the atoms, as in an electride, count as an atom's unless the density has a maximum there.", "The remaining notes are on the crystal's structure and ground state.", "r²SCAN puts the magnetic metals Cr, Fe and Co too low in energy beside many of their compounds, so one that has been made can seem unstable, most of all where that element is among its competing phases.", "r²SCAN can give a metal moments that are too large, or that the real one lacks, and can choose the wrong order."], "values": {"mean_charges_e": {"La": 1.48, "Fe": -0.02, "C": -1.32}, "charges_of_unlike_sites_e": {"Fe1": -0.08, "Fe2": -0.16, "Fe3": -0.17, "Fe4": 0.1, "Fe5": -0.17, "Fe6": 0.05, "Fe7": 0.09}, "mean_basin_volumes_Å3": {"La": 19.7, "Fe": 13.0, "C": 10.3}}, "structure": {"cell": {"a": 9.751, "b": 8.913, "c": 6.557, "beta": 98.42}, "sites": [["La", "4i", 0.3539, 0, 0.1721], ["Fe", "2a", 0, 0, 0], ["Fe", "4f", 0.25, 0.25, 0.5], ["Fe", "4h", 0, 0.2691, 0.5], ["Fe", "4i", 0.0966, 0, 0.4058], ["Fe", "4i", 0.337, 0, 0.648], ["Fe", "8j", 0.0988, 0.2408, 0.1583], ["Fe", "8j", 0.1434, 0.141, 0.7863], ["C", "4e", 0.25, 0.25, 0]], "relaxed_in": "r²SCAN", "starting_structure": "a guess, made by putting other elements into a known structure and scaling its cell"}, "ground_state": {"method": "r²SCAN", "program": "our DFT code", "energy_above_hull_meV_per_atom": 97, "magnetic_order": "ferromagnetic"}, "run_times": {"this_property": ["Our DFT code, r²SCAN single point with Bader charges (21 atoms, 320 k-points, spin-polarised): 2.1 min on 16 vCPUs (AMD EPYC)."]}}